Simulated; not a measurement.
{"material": "SnMo6Se8", "space_group": "R-3 (148)", "method": "Plane-wave PAW DFT in our DFT code, on a perfect, fully ordered crystal, which may really be disordered, or stable only at another pressure or temperature. The main method, r²SCAN, relaxed it at 0 K within its space group, and searched its primitive cell for a lower electronic or magnetic state. Its Fermi surface is in r²SCAN, PBEsol, LAK (the meta-GGA of Lebeda, Aschebrock and Kümmel), HSE06 and r²SCAN with spin–orbit coupling, all from that structure and any moments, with no further search. Spin–orbit coupling is left out unless it's named. The interpolated bands were cut into sheets at a row of energies, for a thermal mean at 295 K, and Chambers's formula was summed over the electrons' semiclassical orbits on them, without magnetic breakdown. Except in any section on phonons, the scattering isn't calculated. Every state is assumed to have either the same mean free path λ or the same relaxation time, whose size then cancels from the weak-field Hall coefficient.", "definitions": "The Hall tensor R is that of E = (R B) × J, and is negative for electrons. Its mean is a third of its trace. The Hall density is 1/|eR|, from that mean, and counts the carriers only for a single round pocket. ρλ is the resistivity times an equal path, and its mean is that of the mean conductivity. The Hall mobility is the size of the mean R over the mean resistivity, so in an anisotropic metal it mixes directions. It's left out where the anisotropy is extreme, or puts it above the mobility for every choice of axes. The ballistic conductance is per area of the named plane. x lies along a, y in the plane of a and b, and z at right angles to both.", "tests": "Our tests, as shares of a Hall tensor's largest component (or of 0.5e-10 m³/C, if that is more), for assumed scattering: in the main method, finer meshes and sheets moved about 4,000 metals' tensors at 0 K by a median 0.3%, about one in 100 by over 10%, and the worst by 56%. Our own sum over the triangles stands in for the orbits where the usual sheets failed, where ρλ differs over tenfold between directions, or where the tensors at 0 and 295 K lie very far apart. In PBEsol, VASP with BoltzTraP2 repeated 131 cells of up to 8 atoms within a median 2.5% for equal paths and 5% for equal times, though a tenth were over about 20% off, and the worst 73%. The finer settings moved the mean transverse magnetoresistance at 100 T nm by a median 0.3% of itself and up to 20%, where it's over 0.001%. HSE06's k-mesh is twice as coarse as the others', and neither it nor the phonons' meshes were tested.", "lab_check": "Our Hall coefficients missed their lab check, which was fixed beforehand for equal paths. In 15 nonmagnetic compounds at room temperature, two of them silicides and none an aluminide, the main method's differed from the measured ones by a median 59%, with one sign wrong, and 5 of 14 elements' signs were wrong too. For equal times the compounds' differed by 57%, with no sign wrong. With the phonons' own scattering they differed by 39%, with no sign wrong, in the 14 that gave a value. Most of the measurements are of films or were read off figures, and three doubtful ones were left out. Other studies of three of our worst misses, which we looked for only afterwards, differ from those used by up to tenfold and lie nearer to ours, so these figures may overstate our errors up to twofold.", "series": ["Crystals in R-3 with 6 Mo, 2+6 Se and 1 X in the primitive cell: Hall coefficients"], "doubts": ["Some of these results are doubtful; see the notes after them."], "with_the_phonons'_scattering": "Its phonons weren't calculated, so its stability is unchecked too.", "Hall_coefficient_at_295_K_for_assumed_scattering_1e-10_m3_C": {"r²SCAN": {"equal_mean_free_paths": {"field along a": 6.45, "field along c": -2.01, "mean": 3.63}, "equal_relaxation_times": {"field along a": 0.725, "field along c": -13.7, "mean": -4.08}}, "PBEsol": {"equal_mean_free_paths": {"field along a": 8.16, "field along c": -2.12, "mean": 4.74}, "equal_relaxation_times": {"field along a": 2.52, "field along c": -12.9, "mean": -2.62}}, "LAK": {"equal_mean_free_paths": {"field along a": 4.47, "field along c": -2.45, "mean": 2.16}, "equal_relaxation_times": {"field along a": -1.07, "field along c": -13.3, "mean": -5.15}}, "HSE06": {"equal_mean_free_paths": {"field along a": 7.47, "field along c": 1.21, "mean": 5.38}, "equal_relaxation_times": {"field along a": -0.217, "field along c": -7.66, "mean": -2.7}}, "r²SCAN with spin–orbit coupling": {"equal_mean_free_paths": {"field along a": 5.78, "field along c": -2.87, "mean": 2.9}, "equal_relaxation_times": {"field along a": -4.86, "field along c": -19.5, "mean": -9.74}}}, "its_mean_for_equal_paths": {"sign": "All 5 methods with a value have it positive, though they share that assumption.", "range_across_methods_1e-10_m3_C": 3.22, "as_percent_of_their_mean_size": 86.0, "equal_times_give_the_opposite_sign_in": ["r²SCAN", "PBEsol", "LAK", "HSE06", "r²SCAN with spin–orbit coupling"]}, "by_band_in_r²SCAN_for_equal_paths": {"about": "The bands near the Fermi level, upwards in energy, but for those with next to no part. Two that a screw axis sticks together on a face of the zone count as one.", "bands": [{"percent_of_the_conductivity": 0.0, "part_of_the_mean_Hall_coefficient_1e-10_m3_C": 0.005}, {"percent_of_the_conductivity": 50.1, "part_of_the_mean_Hall_coefficient_1e-10_m3_C": 27.0}, {"percent_of_the_conductivity": 49.9, "part_of_the_mean_Hall_coefficient_1e-10_m3_C": -23.4}]}, "magnetoresistance": {"about": "The rise of the resistivity in a field, in % and to no finer than 0.001, for equal paths. It depends only on the field times the path. A mean is over fields and currents along x, y and z. These values have no lab check.", "transverse_mean": {"r²SCAN": {"100 T nm": 2.4, "1000 T nm": 73.0}, "PBEsol": {"100 T nm": 2.5, "1000 T nm": 73.0}, "LAK": {"100 T nm": 2.4, "1000 T nm": 74.0}, "HSE06": {"100 T nm": 2.8, "1000 T nm": 83.0}, "r²SCAN with spin–orbit coupling": {"100 T nm": 1.9, "1000 T nm": 73.0}}, "longitudinal_mean": {"r²SCAN": {"100 T nm": 1.1, "1000 T nm": 19.0}, "PBEsol": {"100 T nm": 1.2, "1000 T nm": 20.0}, "LAK": {"100 T nm": 1.0, "1000 T nm": 18.0}, "HSE06": {"100 T nm": 1.1, "1000 T nm": 19.0}, "r²SCAN with spin–orbit coupling": {"100 T nm": 0.73, "1000 T nm": 16.0}}, "in_r²SCAN_at_100_T_nm": {"field along x": {"current along x": 1.2, "current along y": 2.7, "current along z": 3.2}, "field along y": {"current along x": 2.7, "current along y": 1.2, "current along z": 3.2}, "field along z": {"current along x": 1.5, "current along y": 1.5, "current along z": 0.8}}}, "Fermi_surface": {"r²SCAN": {"rho_lambda_1e-16_ohm_m2": {"along a": 69.7, "along c": 45.0, "mean": 58.9}, "mean_speed_1e5_m_s": 1.96, "ballistic_conductance_1e15_S_m2": {"(0001)": 0.149, "(10-10)": 0.115, "(11-20)": 0.114, "(10-11)": 0.129}}, "PBEsol": {"rho_lambda_1e-16_ohm_m2": {"along a": 65.2, "along c": 43.7, "mean": 56.0}, "mean_speed_1e5_m_s": 1.98, "ballistic_conductance_1e15_S_m2": {"(0001)": 0.155, "(10-10)": 0.122, "(11-20)": 0.121, "(10-11)": 0.136}}, "LAK": {"rho_lambda_1e-16_ohm_m2": {"along a": 73.0, "along c": 46.5, "mean": 61.3}, "mean_speed_1e5_m_s": 1.88, "ballistic_conductance_1e15_S_m2": {"(0001)": 0.144, "(10-10)": 0.11, "(11-20)": 0.109, "(10-11)": 0.124}}, "HSE06": {"rho_lambda_1e-16_ohm_m2": {"along a": 77.9, "along c": 55.3, "mean": 68.5}, "mean_speed_1e5_m_s": 2.31, "ballistic_conductance_1e15_S_m2": {"(0001)": 0.124, "(10-10)": 0.101, "(11-20)": 0.101, "(10-11)": 0.11}}, "r²SCAN with spin–orbit coupling": {"rho_lambda_1e-16_ohm_m2": {"along a": 76.3, "along c": 51.3, "mean": 65.6}, "mean_speed_1e5_m_s": 1.83, "ballistic_conductance_1e15_S_m2": {"(0001)": 0.131, "(10-10)": 0.104, "(11-20)": 0.103, "(10-11)": 0.116}}}, "at_0_K": {"Hall_coefficient_1e-10_m3_C": {"r²SCAN": {"equal_mean_free_paths": {"field along a": 0.922, "field along c": -4.19, "mean": -0.781}, "equal_relaxation_times": {"field along a": -2.11, "field along c": -16.0, "mean": -6.75}}, "PBEsol": {"equal_mean_free_paths": {"field along a": 30.4, "field along c": 3.12, "mean": 21.3}, "equal_relaxation_times": {"field along a": 13.1, "field along c": -11.6, "mean": 4.85}}, "LAK": {"equal_mean_free_paths": {"field along a": 1.14, "field along c": -3.24, "mean": -0.322}, "equal_relaxation_times": {"field along a": -3.74, "field along c": -15.1, "mean": -7.52}}, "HSE06": {"equal_mean_free_paths": {"field along a": 16.2, "field along c": 2.0, "mean": 11.5}, "equal_relaxation_times": {"field along a": 4.75, "field along c": -6.85, "mean": 0.878}}, "r²SCAN with spin–orbit coupling": {"equal_mean_free_paths": {"field along a": 12.3, "field along c": -2.65, "mean": 7.33}, "equal_relaxation_times": {"field along a": -5.08, "field along c": -21.8, "mean": -10.6}}}, "largest_change_of_a_component_with_finer_meshes_and_sheets_in_r²SCAN": {"equal_mean_free_paths": {"1e-10_m3_C": 0.16, "percent_of_the_largest_component": 3.8}, "equal_relaxation_times": {"1e-10_m3_C": 0.051, "percent_of_the_largest_component": 0.3}}}, "copper_calculated_likewise": {"Hall_coefficient_at_295_K_1e-10_m3_C": {"with_the_phonons'_scattering": {"r²SCAN": -0.399, "PBEsol": -0.389, "RPBE": -0.477}, "equal_mean_free_paths": {"r²SCAN": -0.357, "PBEsol": -0.358, "LAK": -0.35, "HSE06": -0.375}, "equal_relaxation_times": {"r²SCAN": -0.452, "PBEsol": -0.453, "LAK": -0.444, "HSE06": -0.472}}, "transverse_magnetoresistance_at_100_T_nm_percent": {"r²SCAN": 0.027, "PBEsol": 0.027, "LAK": 0.027, "HSE06": 0.028}}, "structure_in_r²SCAN": {"conventional_cell": {"lengths_A": [9.6288, 9.6288, 11.9436], "angles_deg": [90.0, 90.0, 120.0]}, "primitive_vectors_A": [[4.8144, 2.7796, 3.9812], [-4.8144, 2.7796, 3.9812], [0.0, -5.5592, 3.9812]], "fractional_sites": [["Sn", 0.0, 0.0, 0.0], ["Mo", 0.422, 0.5593, 0.2409], ["Mo", 0.2409, 0.422, 0.5593], ["Mo", 0.5593, 0.2409, 0.422], ["Mo", 0.578, 0.4407, 0.7591], ["Mo", 0.7591, 0.578, 0.4407], ["Mo", 0.4407, 0.7591, 0.578], ["Se", 0.2407, 0.2407, 0.2407], ["Se", 0.7593, 0.7593, 0.7593], ["Se", 0.2546, 0.6212, 0.8786], ["Se", 0.8786, 0.2546, 0.6212], ["Se", 0.6212, 0.8786, 0.2546], ["Se", 0.7454, 0.3788, 0.1214], ["Se", 0.1214, 0.7454, 0.3788], ["Se", 0.3788, 0.1214, 0.7454]]}, "notes_on_the_results": {"doubts": ["In HSE06 the program warned of a possible lower state, with a gap or unpaired spins, though true metals can get that warning too. None was searched for.", "The mean Hall coefficient's sign depends on the scattering: r²SCAN's for equal paths is the opposite of that for equal times, and so may be wrong.", "In r²SCAN its bands' parts of the mean Hall coefficient for equal paths nearly cancel, so unequal scattering could change even its sign."]}, "run_times": ["r²SCAN relaxation of the crystal, with a search for lower electronic states, in our DFT code (15 atoms): 363 s on 32 vCPUs (AMD EPYC).", "r²SCAN Fermi sheets at 295 K, with their orbits in a magnetic field, in our DFT code (15 atoms): 225 s on 16 vCPUs (Intel Xeon).", "r²SCAN Fermi sheets at 0 K, with their orbits in a magnetic field, in our DFT code, 2 runs (15 atoms): 29 to 117 s each on 16 vCPUs (AMD EPYC, Intel Xeon).", "PBEsol Fermi sheets at 295 K, with their orbits in a magnetic field, in our DFT code (15 atoms): 180 s on 16 vCPUs (Intel Xeon).", "PBEsol Fermi sheets at 0 K, with their orbits in a magnetic field, in our DFT code (15 atoms): 63 s on 16 vCPUs (Intel Xeon).", "LAK Fermi sheets at 295 K, with their orbits in a magnetic field, in our DFT code (15 atoms): 189 s on 16 vCPUs (Intel Xeon).", "LAK Fermi sheets at 0 K, with their orbits in a magnetic field, in our DFT code (15 atoms): 94 s on 16 vCPUs (Intel Xeon).", "HSE06 Fermi sheets at 295 K, with their orbits in a magnetic field, in our DFT code (15 atoms): 143 s on 16 vCPUs (AMD EPYC).", "HSE06 Fermi sheets at 0 K, with their orbits in a magnetic field, in our DFT code (15 atoms): 161 s on 16 vCPUs (AMD EPYC 9755).", "r²SCAN with spin–orbit coupling Fermi sheets at 295 K, with their orbits in a magnetic field, in our DFT code (15 atoms): 476 s on 16 vCPUs (Intel Xeon).", "r²SCAN with spin–orbit coupling Fermi sheets at 0 K, with their orbits in a magnetic field, in our DFT code (15 atoms): 278 s on 16 vCPUs (Intel Xeon)."]}